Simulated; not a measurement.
{"formula": "C8H16CoO12", "space_group": "P-1", "property": "effective masses", "method": {"name": "r²SCAN+U+rVV10 without spin–orbit coupling or phonons, as the bare bands' conductivity masses, averaged over each edge's carriers at 300 K", "program": "The DFT code and BoltzTraP2 26.3.1"}, "notes": ["A carrier's mass is the harmonic mean over directions.", "The distance to the next band is the least at one k-point, among the states within 0.1 eV of the edge.", "The moments are held in their order, which a real crystal may have lost at 300 K. Another order, even of nearly the same energy, can halve or double a heavy mass.", "Values are capped at 50 mₑ. A heavier mass is only rough, and the interpolation's noise can make it far too light.", "These masses can depend strongly on the U, and with the same U two codes differed by a quarter in one of our tests. Real carriers in such a crystal may hop as small polarons, which are left out.", "Coordinates of k are in the reciprocal axes of the conventional cell.", "The remaining notes are on the crystal's structure and ground state.", "In our tests on oxides, the gap in r²SCAN with a U missed measured ones by 0.5 eV on average, and was about as often too wide as too narrow.", "r²SCAN+U+rVV10 can choose the wrong magnetic order, or give one to a crystal that really has none."], "caution": "Some of these results are doubtful; see the notes after them.", "structure": {"cell": {"a": 6.619, "b": 8.53, "c": 12.213, "alpha": 87.95, "beta": 85.75, "gamma": 71.15}, "sites": [["Co", "2i", 0.0309, 0.4971, 0.2042], ["H", "2i", 0.1199, 0.7322, 0.8885], ["H", "2i", 0.1235, 0.2019, 0.1446], ["H", "2i", 0.1013, 0.3125, 0.9742], ["H", "2i", 0.1305, 0.2136, 0.8625], ["H", "2i", 0.1702, 0.6954, 0.4907], ["H", "2i", 0.1708, 0.9125, 0.7365], ["H", "2i", 0.2533, 0.6119, 0.6915], ["H", "2i", 0.2737, 0.4446, 0.6356], ["H", "2i", 0.2612, 0.3742, 0.4302], ["H", "2i", 0.4235, 0.8529, 0.8648], ["H", "2i", 0.3345, 0.6055, 0.1228], ["H", "2i", 0.3646, 0.8847, 0.162], ["H", "2i", 0.3685, 0.7966, 0.9835], ["H", "2i", 0.4255, 0.4113, 0.1074], ["H", "2i", 0.4307, 0.2555, 0.8826], ["H", "2i", 0.5002, 0.8398, 0.3355], ["C", "2i", 0.002, 0.0847, 0.5951], ["C", "2i", 0.0086, 0.1756, 0.695], ["C", "2i", 0.0955, 0.8284, 0.4956], ["C", "2i", 0.0976, 0.9114, 0.5907], ["C", "2i", 0.3116, 0.1669, 0.305], ["C", "2i", 0.4092, 0.0822, 0.405], ["C", "2i", 0.4086, 0.1727, 0.4996], ["C", "2i", 0.5013, 0.9104, 0.4073], ["O", "2i", 0.0138, 0.2952, 0.1094], ["O", "2i", 0.0625, 0.6693, 0.308], ["O", "2i", 0.0889, 0.09, 0.7789], ["O", "2i", 0.1575, 0.3095, 0.897], ["O", "2i", 0.2183, 0.3229, 0.3107], ["O", "2i", 0.1948, 0.8255, 0.678], ["O", "2i", 0.2536, 0.4984, 0.7067], ["O", "2i", 0.295, 0.5078, 0.1059], ["O", "2i", 0.3232, 0.0867, 0.2181], ["O", "2i", 0.3234, 0.3399, 0.5027], ["O", "2i", 0.3629, 0.7762, 0.9045], ["O", "2i", 0.4117, 0.7845, 0.1178]], "relaxed_in": "r²SCAN+U+rVV10 (U = 2.3 eV on Co)", "starting_structure": "a measured one from the Crystallography Open Database"}, "values": {"electron_mass_mₑ": 3.9, "electron_masses_by_direction_mₑ": {"along a": 1.8, "normal to the ac plane": 4.3, "normal to the ab plane": "over 50"}, "electron_density_of_states_mass_mₑ": 4.1, "effective_density_of_conduction_states_at_300_K_per_cm3": 2.1e+20, "conduction_bottom_at": "zone-boundary point k = (0, 0, 0.5)", "distance_to_the_next_conduction_band_of_its_spin_eV": 0.21, "hole_mass_mₑ": 2.6, "hole_masses_by_direction_mₑ": {"along a": 0.99, "normal to the ac plane": 7.8, "normal to the ab plane": "over 50"}, "hole_density_of_states_mass_mₑ": 3.9, "effective_density_of_valence_states_at_300_K_per_cm3": 1.9e+20, "valence_top_at": "zone-boundary point k = (0, 0.5, 0)", "distance_to_the_next_valence_band_of_its_spin_eV": 0.33}, "ground_state": {"method": "r²SCAN+U+rVV10", "program": "dft", "energy_above_hull_meV_per_atom": 83, "magnetic_order": "antiferromagnetic", "kind_of_order_is_decided_in_this_method": false}, "notes_on_the_results": {"notes": ["Electrons, whose edge lies at the zone-boundary point k = (0, 0, 0.5): 1.84 mₑ along a, 4.35 normal to the ac plane and 1700 normal to the ab plane, with a harmonic mean of 3.88. Their density-of-states mass, with all bands and valleys, is 4.15 mₑ. At the edge's own wavevector, the next band of its spin lies 0.40 eV higher. Among the states within 0.1 eV of the edge, that vertical distance falls to about 0.21 eV.", "Holes, whose edge lies at the zone-boundary point k = (0, 0.5, 0): 0.99 mₑ along a, 7.78 normal to the ac plane and 93000 normal to the ab plane, with a harmonic mean of 2.64. Their density-of-states mass, with all bands and valleys, is 3.91 mₑ. At the edge's own wavevector, the next band of its spin lies 0.43 eV lower. Among the states within 0.1 eV of the edge, that vertical distance falls to about 0.33 eV.", "The remaining notes are on the crystal's structure and ground state.", "Its volume ends 7% smaller than in the measured structure from which it began. The calculation leaves out thermal and zero-point expansion.", "The magnetic order is undecided, since the lowest states are too close to rank with confidence."], "on_the_method": {"known_error": "We have no test on magnets or on bands as narrow as its electrons', whose masses depend strongly on the functional and the U, and whose real carriers often hop as small polarons."}}, "run_times": {"this_property": ["r²SCAN+U+rVV10 single point with band energies, 6 runs (74 atoms, 80 k-points, spin-polarised): from 2.2 min (bands at 1 k-point) to 7.9 min (bands at 320 k-points) on 16 vCPUs (AMD EPYC), summing to 32 min.", "BoltzTraP2, band interpolation and Boltzmann transport (74 atoms, 8 bands, 562 irreducible k-points): 5 s on 4 vCPUs (Intel Xeon).", "Together these used 8.5 vCPU-hours."]}}